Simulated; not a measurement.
{"formula": "Sc5NiGa2", "space_group": "Pbam", "property": "electric field gradients and quadrupole couplings", "method": {"name": "r²SCAN", "program": "our DFT code", "known_error": "In our tests on 74 crystals, 83 quadrupole couplings of various elements lay typically 10% from the measured ones, and within 25% four times in five, though small ones can be far off."}, "notes": ["The gradients are for atoms at rest. Vzz is the tensor's principal value of largest size. A coupling is the size of eQVzz/h, for the isotope's tabulated quadrupole moment Q (Stone, IAEA, INDC(NDS)-0833, 2021). A site's number counts its element's sites in the structure's order.", "The gradient at Ni is less sure than the known error says. In our repeats of gradients over 0.3 × 10²¹ V/m² that passed our other checks, our DFT code's and VASP's sizes differed by over a quarter at 17 of 48 sites of Ni and 12 of 44 of Ir, against 4% of all others."], "caution": "Some of these results are doubtful; see the notes after them.", "structure": {"cell": {"a": 6.319, "b": 11.355, "c": 4.381}, "sites": [["Sc", "2a", 0, 0, 0], ["Sc", "4g", 0.1268, 0.2848, 0], ["Sc", "4h", 0.1799, 0.5863, 0.5], ["Ni", "2c", 0, 0.5, 0], ["Ga", "4h", 0.1105, 0.8416, 0.5]], "relaxed_in": "r²SCAN", "starting_structure": "a guess, made by putting other elements into a known structure and scaling its cell"}, "values": {"sites": {"Sc1": {"Vzz_1e21_V_per_m2": -2.34, "asymmetry": 0.64, "isotope": "45Sc", "quadrupole_coupling_size_MHz": 12.5, "highest_NQR_line_MHz": 2.55}, "Sc2": {"Vzz_1e21_V_per_m2": -1.52, "asymmetry": 0.02, "isotope": "45Sc", "quadrupole_coupling_size_MHz": 8.09, "highest_NQR_line_MHz": 1.73}, "Sc3": {"Vzz_1e21_V_per_m2": 2.01, "asymmetry": 0.26, "isotope": "45Sc", "quadrupole_coupling_size_MHz": 10.7, "highest_NQR_line_MHz": 2.27}, "Ni": {"Vzz_1e21_V_per_m2": -3.58, "asymmetry": 0.56, "isotope": "61Ni", "quadrupole_coupling_size_MHz": 14.0, "highest_NQR_line_MHz": 7.37}, "Ga": {"Vzz_1e21_V_per_m2": 7.31, "asymmetry": 0.07, "Vzz_axis": "at 66° to its shortest bond (to Sc)", "isotope": "69Ga", "quadrupole_coupling_size_MHz": 30.2, "highest_NQR_line_MHz": 15.1}}}, "ground_state": {"method": "r²SCAN", "program": "our DFT code", "energy_above_hull_meV_per_atom": 56, "magnetic_order": "none"}, "notes_on_the_results": {"notes": ["Among the atoms of Ga, Vzz lies along 2 different directions.", "By Löwdin's projections, Ga's p orbital along the axis of Vzz holds 0.91 electrons, and the two across it 1.03 each on average. These counts move charge from anions to cations, so they compare only between sites with like neighbours, and to about 0.03 electron. In our tests an imbalance of under 0.2 electron followed the gradient poorly.", "At Sc1, Sc2, Sc3 and Ni, a coarser mesh of k-points may change the gradient by up to a quarter, or by 0.04 × 10²¹ V/m² where it is small."]}, "run_times": {"this_property": ["Our DFT code, r²SCAN single point with electric field gradients, 2 runs (16 atoms): 17 s (560 k-points) and 32 s (288 k-points) on 16 vCPUs.", "Our DFT code, r²SCAN single point (16 atoms, 288 k-points): 17 s on 16 vCPUs (AMD EPYC).", "Together these used 18 vCPU-minutes."]}}